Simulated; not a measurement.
{"formula": "Ce5Al", "space_group": "P6/mmm", "property": "optical response and colour of a metal", "method": {"name": "r²SCAN", "program": "dft", "known_error": "In our tests on 21 metals, its reflectance near 633 nm missed the measured one by 4 percentage points in the median, but by 19 to 28 in copper, TiN and AuAl₂, and in an earlier test by 38 in VN."}, "notes": ["The spectrum is that of independent particles, without local fields or spin–orbit coupling. The free electrons' damping isn't calculated, but taken as 0.1 eV. The transitions between bands are smeared by 0.1 eV, and their lifetimes, which would smooth peaks and dips, are left out.", "A reflectance is a flat surface's at normal incidence, and the colour is that of its mirror reflection in daylight. They and ε are means over polarisations. The film is free-standing and has that mean ε, and the sunlight is AM1.5G. The sphere is far smaller than the wavelength, and a value for a range is a mean over photon energy.", "The lowest plasmon is taken as the first energy at which ε₁ rises through zero with an ε₂ under 2, or under 5 if that zero is sharp. The strongest peak of energy loss can lie far higher. Over 8 eV ε₁ often grazes zero, so the plasmon can be many eV wide, and another zero could have counted. Its energy hasn't been tested against measurement.", "The remaining notes are on the crystal's structure and ground state.", "r²SCAN leaves the 4f electron of trivalent Ce at the Fermi level, which can make an insulator a metal. A partly filled 4f shell has several states in r²SCAN, and a calculation can end in one that is up to 0.1 eV per atom above the lowest.", "r²SCAN can give a metal moments that are too large, or that the real one lacks, and can choose the wrong order."], "caution": "Some of these results are doubtful; see the notes after them.", "structure": {"cell": {"a": 5.17, "c": 6.759}, "sites": [["Ce", "1a", 0, 0, 0], ["Ce", "4h", "1/3", "2/3", 0.2836], ["Al", "1b", 0, 0, 0.5]], "relaxed_in": "r²SCAN", "starting_structure": "a calculated one from the Alexandria database"}, "values": {"unscreened_plasma_energy_of_free_electrons_eV": 1.89, "least_unscreened_plasma_energy_over_polarisations_eV": 1.84, "polarisation_of_plasmon_and_onset": "none, as they are those of the mean ε", "lowest_plasmon_eV": 11.86, "interband_onset_eV": null, "reflectance_percent": {"450 nm": 60, "550 nm": 65, "633 nm": 65, "650 nm": 65}, "permittivity_at_633_nm": {"ε1": -6.9, "ε2": 32}, "interband_ε2": {"0.5 eV": 104, "0.75 eV": 73, "1 eV": 60, "1.25 eV": 50, "1.5 eV": 43, "2 eV": 31, "3 eV": 17, "5 eV": 7.3}, "plasmonic_quality_−ε1/ε2_at_633_nm": 0.22, "colour_CIELAB": {"L*": 84, "a*": -1, "b*": 3, "C*": 3}, "sunlight_absorbed_by_an_opaque_piece_percent": 34, "daylight_through_a_10_nm_film_percent": 15, "width_of_hyperbolic_range_eV": 0.0, "absorption_of_a_small_sphere_in_water_um2_per_um3": {"400 to 700 nm": 12, "700 to 1350 nm": 3.2}, "mean_interband_ε2_from_800_to_2500_nm": 62}, "ground_state": {"method": "r²SCAN", "program": "dft", "energy_above_hull_meV_per_atom": 19, "magnetic_order": "antiferromagnetic"}, "notes_on_the_results": {"notes": ["The free electrons' plasma energy is 1.89 eV (1.8 across c and 2.0 along c). The mean ε₁ first rises through zero at 1.08 eV, but with an ε₂ of 54 that is too damped to count as a plasmon. The lowest zero that is sharp, or has little loss, is the plasmon at 11.86 eV.", "The mean ε₂ of the transitions between bands is already over 1 at 0.3 eV, the lowest energy that is looked at, so no onset is given. A clear window, in which it stays under 1 just above the plasmon, is looked for only where the plasmon lies under 5 eV.", "The absorption of a small sphere of it in water has no strong, clear peak between 0.5 and 5 eV, but rises to 63 μm² per μm³ by 5 eV. The sphere's plasmon needs ε₁ near −3.5 and a small ε₂.", "From 0.63 eV to 1.37 eV, ε₁ is negative for one polarisation and positive for another. But to count as hyperbolic it has to be larger in size than ε₂ in both, and no such range is 0.05 eV wide. Within that stretch it comes nearest at 0.92 eV, where ε is 11 + 65i across c and −9.2 + 63i along c.", "These are the figures of the magnetic order that is given, and can change much with that order. The plasma energy and colour can be far off if the moments are false. Correlation, which makes the electrons of a narrow f band heavier, is left out, so the real plasma energies are probably lower. Its magnetic order, with its orbitals, has less symmetry than the structure, and so adds to any difference between polarisations. Domains, or warmth, would average that part out. r²SCAN misplaces the f levels of Ce, so the transitions from or to them are unreliable.", "The remaining notes are on the crystal's structure and ground state.", "In its magnetic order, a distortion shifts atoms by up to 0.02 Å, which is averaged out in the structure that is given."]}, "run_times": {"this_property": ["r²SCAN single point with independent-particle optics (12 atoms, 400 k-points, 206 empty bands, k·p interpolation between the k-points, spin-polarised): 91 min on 16 vCPUs (Intel Xeon)."]}}